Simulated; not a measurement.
{"formula": "C16H12CoN8", "space_group": "P-1", "property": "orbital make-up of the electronic states", "method": {"name": "r²SCAN+rVV10, with Löwdin's projections of the states", "program": "our DFT code", "known_error": "In our tests on 61 crystals, our DFT code and VASP agreed within 0.05 eV on a centre and 1 point on a share nine times in ten, but another choice of orbitals often changes a share by 10 to 60% of itself, and typically moves a centre by 0.1 eV, or by 0.3 for an early metal's d and 0.7 for a metal's p."}, "notes": ["Our DFT code projects the states on free atoms' orbitals, made orthogonal by Löwdin's method, and our own script averages over energy, so counts and shares are approximate.", "A shell's centre is the mean energy of the middle 80% of its filled states, over all its element's atoms, and its marks are the means around their 10% and 90% points. Its count includes its share of the bonds, so a formally empty shell has one too.", "Energies are from the valence-band top, and states are counted down to −12 eV. A shell may have gaps between its marks, so its centre is a mean and needn't be a level. Weight in a distant band can pull a mark far out, and the centre too.", "The shares of the highest filled and the lowest empty state are means over any states that are degenerate with them. Those within 0.3 eV can differ, since a flatter band nearby can outweigh that state.", "The rest of the states lies in shells that aren't named, such as most elements' outer s, or in no orbital, as between the atoms. Most metals' empty p shells aren't projected on, so their neighbours' counts and shares take in part of that weight.", "The remaining notes are on the crystal's structure and ground state.", "Without a U, the gap in r²SCAN+rVV10 of a compound with moments on an open d shell can be several times too narrow.", "r²SCAN+rVV10 can choose the wrong magnetic order, or give one to a crystal that really has none."], "caution": "Some of these results are doubtful; see the notes after them.", "values": {"filled_shells": {"Co 3d": {"electrons_per_atom": 7.2, "centre_eV": -2.04, "lower_mark_eV": -5.6, "upper_mark_eV": -0.2}, "C 2p": {"electrons_per_atom": 2.6, "centre_eV": -5.36, "lower_mark_eV": -9.8, "upper_mark_eV": -1.8}, "N 2p": {"electrons_per_atom": 3.6, "centre_eV": -5.01, "lower_mark_eV": -8.3, "upper_mark_eV": -1.7}, "H 1s": {"electrons_per_atom": 0.6, "centre_eV": -6.92, "lower_mark_eV": -10.5, "upper_mark_eV": -3.8}}, "shares_within_0.3_eV_of_the_valence_band_top_percent": {"Co 3d": 59, "C 2p": 23, "N 2p": 15, "the rest": 3}, "shares_within_0.3_eV_of_the_conduction_band_bottom_percent": {"Co 3d": 90, "C 2p": 5, "N 2p": 3, "the rest": 1}, "shares_of_the_highest_filled_state_percent": {"C 2p": 47, "Co 3d": 26, "N 2p": 22, "the rest": 4}, "shares_of_the_lowest_empty_state_percent": {"Co 3d": 90, "C 2p": 5, "N 2p": 3, "the rest": 1}}, "structure": {"cell": {"a": 6.969, "b": 7.297, "c": 9.176, "alpha": 76.49, "beta": 69.9, "gamma": 62.5}, "sites": [["Co", "1a", 0, 0, 0], ["C", "2i", 0.0099, 0.4232, 0.4545], ["C", "2i", 0.0577, 0.1118, 0.2922], ["C", "2i", 0.1448, 0.7842, 0.6004], ["C", "2i", 0.1681, 0.6312, 0.522], ["C", "2i", 0.2083, 0.3231, 0.3407], ["C", "2i", 0.2321, 0.1719, 0.26], ["C", "2i", 0.283, 0.2707, 0.8738], ["C", "2i", 0.3217, 0.5516, 0.8991], ["N", "2i", 0.0846, 0.9493, 0.2175], ["N", "2i", 0.1943, 0.1622, 0.8906], ["N", "2i", 0.2647, 0.7139, 0.9392], ["N", "2i", 0.4034, 0.3731, 0.8464], ["H", "2i", 0.0115, 0.1257, 0.7137], ["H", "2i", 0.2477, 0.8416, 0.1907], ["H", "2i", 0.2832, 0.8279, 0.5751], ["H", "2i", 0.3277, 0.5581, 0.4378], ["H", "2i", 0.3508, 0.3603, 0.3137], ["H", "2i", 0.3901, 0.0972, 0.1747]], "relaxed_in": "r²SCAN+rVV10", "starting_structure": "a measured one from the Crystallography Open Database"}, "ground_state": {"method": "r²SCAN+rVV10", "program": "our DFT code", "energy_above_hull_meV_per_atom": 222, "magnetic_order": "antiferromagnetic"}, "notes_on_the_results": {"notes": ["What a shell has below the lowest energy that is counted, as in the 2s bands of N, O and F, is left out, so its count can be short. That limit may run through a band here, so the marks and centres of H 1s may depend on it.", "The remaining notes are on the crystal's structure and ground state.", "Its volume ends 6% smaller than in the measured structure from which it began. The calculation leaves out thermal and zero-point expansion."]}, "run_times": {"this_property": ["Our DFT code, r²SCAN+rVV10 single point with density of states (74 atoms, 60 k-points, 315-point k-mesh for the density of states, spin-polarised): 5.5 min on 16 vCPUs (Intel Xeon)."]}}